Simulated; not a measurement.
{"formula": "Sr2Mg3Al", "space_group": "R-3m", "property": "relaxed structure and formation energy", "method": {"name": "r²SCAN", "program": "dft", "known_error": "On alloys and other crystals with few anions or none in our tests, it missed measured formation enthalpies by 0.05 eV per atom and volumes by 1.5% on average. Its competing phases and elements may have used any of our builds. Put on one zero, their energies agreed within 0.13 meV per atom in nine of ten, but about one magnetic run in fifty ended in another state."}, "notes": ["A learned potential took the relaxation's first steps, and DFT finished it. No distortion of lower symmetry was looked for, except any that an order of spins or orbitals brings, so the crystal may be unstable against one.", "The hull is built from a list of measured and predicted phases of these elements, in the same method. Most of those were relaxed by a learned potential and then loosely by DFT, which in a few left the potential's cell as it was.", "The states at the Fermi level are averaged over about 0.1 eV.", "The formation energy is relative to fcc Sr (ferromagnetic in r²SCAN, unlike the real metal; the moments lower that metal by about 8 meV per Sr atom), hcp Mg and fcc Al."], "values": {"formation_energy_eV_per_atom": -0.129, "energy_above_hull_meV_per_atom": 30, "cohesive_energy_eV_per_atom": 2.18, "band_gap_eV": 0.0, "states_at_fermi_level_per_eV_per_atom": 0.67, "unenhanced_sommerfeld_coefficient_mJ_per_K2_per_mol_of_atoms": 1.59, "density_g_per_cm3": 2.62, "volume_Å3_per_atom": 29.06, "magnetic_order": "none", "dimensions_of_bonding": 3, "is_polar": false, "nearest_neighbours_Å": {"Mg–Mg": 3.12, "Mg–Al": 3.15, "Sr–Al": 3.66}, "neighbours": {"Sr": "3 Al at 3.66 Å, 9 Mg (3 at 3.66 and 6 at 3.69 Å) and 4 Sr (3 at 3.81 and 1 at 3.94 Å)", "Mg": "4 Mg at 3.12 Å, 2 Al at 3.15 Å and 6 Sr (2 at 3.66 and 4 at 3.69 Å) [icosahedron]", "Al": "6 Mg at 3.15 Å and 6 Sr at 3.66 Å [icosahedron]"}, "lowest_mixture_of_other_formulas": [{"formula": "SrMg2", "space_group": "P6_3/mmc", "share_of_atoms": 0.75, "formation_energy_eV_per_atom": -0.111, "structure_is_from": "the Materials Project"}, {"formula": "SrAl2", "space_group": "Imma", "share_of_atoms": 0.25, "formation_energy_eV_per_atom": -0.3, "structure_is_from": "the Materials Project"}], "energy_above_that_mixture_meV_per_atom": 30}, "structure": {"cell": {"a": 6.249, "c": 15.469}, "sites": [["Sr", "6c", 0, 0, 0.3726], ["Mg", "9d", 0.5, 0, 0.5], ["Al", "3a", 0, 0, 0]], "relaxed_in": "r²SCAN", "before_relaxation": {"source": "a calculated one from the Alexandria database", "space_group": "R-3m", "cell": {"a": 6.244, "c": 15.532}, "sites": [["Sr", "6c", 0, 0, 0.3722], ["Mg", "9d", 0.5, 0, 0.5], ["Al", "3a", 0, 0, 0]]}}, "notes_on_the_results": {"notes": ["Another structure of this formula, one from the Materials Project in space group P6_3/mmc, lies 9 meV per atom below the crystal. That structure has a formation energy of −0.138 eV per atom and 29.1 Å³ per atom, and is listed with 24 atoms in its primitive cell. On its own mesh of k-points, that structure's gap is zero in r²SCAN.", "No lower state came from starting with parallel or opposed spins."]}, "run_times": {"relaxation_and_ground_state": ["The learned potential PET-MAD, first guess at the structure, which DFT may not use (6 atoms): 11 s on 4 vCPUs (AMD EPYC).", "r²SCAN single point, 7 runs: from 7 s (6 atoms, 6×6×6 k-mesh, light settings) to 16 s (12 atoms, 108 k-points, spin-polarised, light settings) on 4 vCPUs, summing to 77 s.", "r²SCAN single point, 2 runs (12 atoms, 108 k-points, spin-polarised, light settings): 6 to 10 s each on 16 vCPUs (AMD EPYC).", "r²SCAN relaxation (6 atoms, 6×6×6 k-mesh, 5 steps): 14 s on 4 vCPUs (AMD EPYC).", "r²SCAN relaxation (6 atoms, 8×8×8 k-mesh, 5 steps): 10 s on 16 vCPUs (AMD EPYC).", "r²SCAN single point with band energies (6 atoms, 320 k-points, bands at 162 k-points): 22 s on 4 vCPUs (Intel Xeon).", "Together these used 15 vCPU-minutes."]}}